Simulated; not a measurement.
{"title": "NH₃(g) + CH₃* → NH₂* + CH₄(g), at a surface Ga atom on otherwise H-covered Al₀.₅Ga₀.₅N(0001)", "sort": "exchange with a surface group", "process": "epitaxy on Al₀.₅Ga₀.₅N from the vapour, or its doping, pretreatment or contamination", "equation": "NH₃(g) + CH₃* → NH₂* + CH₄(g)", "surface": "H-covered Al₀.₅Ga₀.₅N(0001): the face that ends in Ga. Three top atoms in four bear H, except at the reacting site. The site is two neighbouring top atoms (Ga and Ga), of which the first bears CH₃ and the second H. The step takes place at the first of those two atoms. In the equation, * marks a group on the surface.", "molecules": ["ammonia"], "series": [{"series": "exchange with a surface group, as the crystal changes (reaction: NH₃(g) + CH₃* → NH₂* + CH₄(g); face: (0001); cover of the other sites: H; other atom's group: H)", "what_changes": "the crystal", "here": "Al₀.₅Ga₀.₅N, at a surface Ga atom, with one top atom in four uncovered"}], "method": {"slab": "The slab has 8 atomic layers, and was built at the weighted mean of the r²SCAN+rVV10 lattice constants of GaN and AlN. Its atoms are in one fixed random arrangement, apart from the site's, and other arrangements would give other values. Its lowest two layers are held, as is the underside's ending of H on three dangling bonds in four and BF₃ on the fourth. The top's reconstruction and cover were chosen, and weren't tested against others. For this record DFT relaxed all but the 45 held atoms of the slab's 129 (Al₂₃Ga₂₅B₃CH₂₀N₄₈F₉), in a periodic cell of 10.88 by 10.88 Å at 120° (1.02 nm²) that is 27.5 Å high. Any DFT that went into making the slab beforehand, as for its lattice constants, was done in our DFT code, another plane-wave PAW code.", "dft": "Plane-wave PAW DFT in VASP 6.6.1, with a cutoff of 500 eV, a 2×2 mesh of k-points shifted from Γ by 0.5 and 0.5 of a step, Gaussian smearing of 0.02 eV and a dipole correction. Each gas is one molecule in a box, at the same cutoff. The PAW datasets are VASP's Al, B_GW, C_GW_new, F_GW_new, Ga_d, H_GW and N_GW_new, whose projectors are applied in real space on slabs. Structures were converged on r²SCAN+rVV10's own forces, to 0.03 eV/Å unless a doubt says otherwise, by our optimiser, in which a learned potential only chooses the next point. Each energy is then a single point from a fresh start, with its total moment held at a whole number. Where a closed shell on a slab had orbitals that polarise easily, or a narrow gap, a start with opposed moments was tried too, and a triplet if that won, if the gap was narrow or, in r²SCAN+rVV10, if one atom had filled and empty levels close together. A molecule with a small gap was tried at other total moments. Other methods began from r²SCAN+rVV10's moments, and on a slab kept an open shell's total. The lowest state is given, and that search can miss a lower one. The values in HSE06-D3(BJ), rev-vdW-DF2 and RPBE are such single points on r²SCAN+rVV10's structures, and not those methods' own minima or saddles. RPBE has no dispersion term, so can put a state that dispersion binds, as it does a large adsorbed molecule, far too high. Short launches in RPBE start each run, seed its spins, and print the charges of r²SCAN+rVV10's orbitals, which they then hold still. Their energies and forces, of which VASP can warn, aren't used.", "search": "Paths were searched with the potential PET-MAD (PET-MAD-S 1.6, learned from r²SCAN without spin), with D3(BJ) added. From 1 choice of reacting atoms it relaxed 95 poses with the bonds half made, tried to climb from 1 of them to saddles, and drove the bonds from 10 other starts, and found 10 paths, repeats included. One of the lowest paths was then tried in DFT. Each saddle has a negative curvature in DFT, and was followed down on both sides. A lower path, or another reaction altogether, may exist. Any barrier between the gas and the path's start wasn't searched for in DFT.", "zero_point_terms": "They are harmonic, from the vibrations of 12 atoms at and around the reacting bonds, with all the others held. Each is for r²SCAN+rVV10's own states, and needn't suit a method whose value is between others. DFT's are from central differences of 0.03 Å, which soften the turning of an X–H, so that a free H₂'s or HF's reads up to about 200i cm⁻¹. "}, "known_errors": ["This sort of step hasn't been checked against measurements. Where 17 of our saddles' energies from the gas were set against experiments, mostly for small molecules on silicon and metals, r²SCAN+rVV10 was off by 0.38 eV on average (70% of their mean size), and too low in 16. On the same structures the error was 0.30 eV (55%) in rev-vdW-DF2, 0.28 eV (51%) in RPBE. These checks, and any counts of repeated searches, are from calculations in our DFT code, another code. On our DFT code's structures for 81 cases, VASP's barriers and energies differed from that code's by a mean 0.016 eV in r²SCAN+rVV10 (1.4% of their mean size), by 0.009 eV or less in HSE06-D3(BJ) and RPBE (under 1%), and by 0.031 eV in rev-vdW-DF2 (3%). In the 38 quickest of 64 cases that were repeated whole, r²SCAN+rVV10's values differed by a median 0.013 eV (1%). But three of those searches ended with another path or site, and had values up to fourfold, or 1.5 eV, apart.", "In 94 random steps of this kind, a second search with two to four times the tries found a path more than 0.1 eV lower, or one with no barrier, in 6, where barriers averaged 1.0 eV. Six slower ones hadn't ended, and neither search can find a mechanism that wasn't among its routes.", "In our DFT code, a finer k-mesh moved barriers and reaction energies by under 0.01 eV on average (under 1%), and by 0.17 eV at most.", "Energies are electronic ones, extrapolated to no smearing, with no zero-point, thermal or entropy terms and no spin–orbit coupling. They hold for this slab and coverage, and the slab's size wasn't varied for this case."], "reacting_bonds": {"site_and_mechanism": "the molecule's H atom bonds to the surface group's C atom, and the rest of the molecule stays on the surface", "bonds_to_form": ["H131–C126"], "bonds_to_break": ["N130–H131", "Ga6–C126"], "pairs_that_the_search_drew_together": ["N130–Ga6"]}, "outcome": "Two saddles were found on the path.", "values": [{"quantity": "barrier", "definition": "The energy of saddle 1 less that of the path's start. It's the path's largest rise from a minimum to a later saddle.", "eV": {"r²SCAN+rVV10": 1.52, "HSE06-D3(BJ)": 1.6, "rev-vdW-DF2": 1.47, "RPBE": 1.5}, "agreement": "The slab's 3 methods with dispersion span 0.13 eV, or 9% of r²SCAN+rVV10's value.", "zero_point_term_to_add_eV": {"r²SCAN+rVV10": -0.17}}, {"quantity": "saddle's energy from the gas", "definition": "The energy of saddle 1 less that of the reactants apart. It's negative where the saddle lies below the gas's level.", "eV": {"r²SCAN+rVV10": -0.92, "HSE06-D3(BJ)": -0.79, "rev-vdW-DF2": -0.75, "RPBE": -0.11}, "agreement": "The slab's 3 methods with dispersion agree on the sign, and span 0.17 eV, or 18% of r²SCAN+rVV10's value. RPBE, without dispersion, has the same sign as r²SCAN+rVV10.", "zero_point_term_to_add_eV": {"r²SCAN+rVV10": -0.03}}, {"quantity": "reverse barrier", "definition": "The energy of saddle 1 less that of the path's end. It's the largest such rise on the way back from the path's end.", "eV": {"r²SCAN+rVV10": 0.58, "HSE06-D3(BJ)": 0.6, "rev-vdW-DF2": 0.6, "RPBE": 0.66}, "agreement": "The slab's 3 methods with dispersion span 0.02 eV, or 3% of r²SCAN+rVV10's value.", "zero_point_term_to_add_eV": {"r²SCAN+rVV10": -0.11}}, {"quantity": "adsorption energy", "definition": "The energy of the path's start less that of the reactants apart. It's negative where the gas binds, before it reacts. Only places near the reacting sites were searched.", "eV": {"r²SCAN+rVV10": -2.44, "HSE06-D3(BJ)": -2.4, "rev-vdW-DF2": -2.22, "RPBE": -1.61}, "agreement": "The slab's 3 methods with dispersion agree on the sign, and span 0.22 eV, or 9% of r²SCAN+rVV10's value. RPBE, without dispersion, has the same sign as r²SCAN+rVV10.", "zero_point_term_to_add_eV": {"r²SCAN+rVV10": 0.14}}, {"quantity": "reaction energy", "definition": "The energy of the products apart less that of the reactants apart. It's negative where the step releases energy. The surface after was relaxed from this path's end, and may not be in its lowest form.", "eV": {"r²SCAN+rVV10": -1.12, "HSE06-D3(BJ)": -1.01, "rev-vdW-DF2": -1.07, "RPBE": -0.98}, "agreement": "The slab's 3 methods with dispersion agree on the sign, and span 0.11 eV, or 10% of r²SCAN+rVV10's value. RPBE, without dispersion, has the same sign as r²SCAN+rVV10.", "zero_point_term_to_add_eV": {"r²SCAN+rVV10": 0.05}}, {"quantity": "reaction energy before anything leaves", "definition": "The energy of the path's end less that of the reactants apart.", "eV": {"r²SCAN+rVV10": -1.5, "HSE06-D3(BJ)": -1.4, "rev-vdW-DF2": -1.35, "RPBE": -0.77}, "agreement": "The slab's 3 methods with dispersion agree on the sign, and span 0.15 eV, or 10% of r²SCAN+rVV10's value. RPBE, without dispersion, has the same sign as r²SCAN+rVV10.", "zero_point_term_to_add_eV": {"r²SCAN+rVV10": 0.08}}, {"quantity": "desorption energy of what leaves", "definition": "The energy of the products apart less that of the path's end. It includes the surface's relaxation afterwards, and no barrier to it was searched for.", "eV": {"r²SCAN+rVV10": 0.38, "HSE06-D3(BJ)": 0.39, "rev-vdW-DF2": 0.28, "RPBE": -0.21}, "agreement": "The slab's 3 methods with dispersion agree on the sign, and span 0.11 eV, or 29% of r²SCAN+rVV10's value. RPBE, without dispersion, has the opposite sign to r²SCAN+rVV10.", "zero_point_term_to_add_eV": {"r²SCAN+rVV10": -0.03}}], "rate_constants": {"about": "log₁₀ of rates in s⁻¹ over one saddle at one site, by harmonic transition-state theory. Each takes its method's energies, and r²SCAN+rVV10's quantum vibrations of the atoms that the zero-point terms cover, with those under 50 cm⁻¹ raised to that. The spread is that of the methods with dispersion. It isn't the whole error, since tunnelling, other paths, anharmonic motion and the other atoms' entropy are left out. None is given where a barrier is too low for the theory, or from a molecule that the method binds by under 3kT. They haven't been checked against measurements, and aren't rates of growth or etching.", "tables": [{"of": "From the path's start over saddle 1. The molecule can desorb instead, so this doesn't rank gases by how readily they react.", "rates": [{"celsius": 700, "log10_per_second": {"r²SCAN+rVV10": 6.0, "HSE06-D3(BJ)": 5.6, "rev-vdW-DF2": 6.3, "RPBE": 6.1}, "spread_in_decades": 0.7}, {"celsius": 900, "log10_per_second": {"r²SCAN+rVV10": 7.3, "HSE06-D3(BJ)": 6.9, "rev-vdW-DF2": 7.5, "RPBE": 7.4}, "spread_in_decades": 0.6}, {"celsius": 1100, "log10_per_second": {"r²SCAN+rVV10": 8.2, "HSE06-D3(BJ)": 7.9, "rev-vdW-DF2": 8.4, "RPBE": 8.2}, "spread_in_decades": 0.5}]}, {"of": "Backwards from the path's end over saddle 1. The molecule can desorb instead, so this doesn't rank gases by how readily they react.", "rates": [{"celsius": 700, "log10_per_second": {"r²SCAN+rVV10": 9.3, "HSE06-D3(BJ)": 9.2, "rev-vdW-DF2": 9.2, "RPBE": null}, "spread_in_decades": 0.1}, {"celsius": 900, "log10_per_second": {"r²SCAN+rVV10": 9.8, "HSE06-D3(BJ)": 9.7, "rev-vdW-DF2": null, "RPBE": null}}, {"celsius": 1100, "log10_per_second": {"r²SCAN+rVV10": null, "HSE06-D3(BJ)": 10.0, "rev-vdW-DF2": null, "RPBE": null}}]}]}, "notes": ["Where two minima follow each other on the path, the saddle between them wasn't located. They can differ in conformation or in bonding.", "HSE06-D3(BJ)'s exact exchange is on VASP's coarser grid (PRECFOCK = Fast). "], "states": {"about": "All of these are r²SCAN+rVV10's, unless a key names another method. An atom's number is its place in the cell, and a bonded neighbour is any atom within about 1.3 times the sum of the covalent radii, which at a saddle can be a mere contact. Energies count from the surface before the step, with any arriving gas far away. An imaginary wavenumber is from DFT's curvature along a direction that the optimiser's model gave, so its size is roughly a lower limit. Stiff vibrations are the harmonic ones above 1300 cm⁻¹, of the atoms around the reacting bonds alone. A slab's gap and edges are those of the whole thin slab at its k-points, surface states and underside included, so they aren't the material's own. Those points omit Γ, so they can overstate even the slab's gap, and serve only to compare states. Where a molecule has no bound empty level, its LUMO is a state of its box. The dipole is the whole cell's, and is positive where its positive end is on top. Bader's charges are from VASP's smooth valence density, in basins that critic2 found, and in tests lay up to 0.23 e from those of our DFT code (about 6% of Si's, and 10% of H's). ", "in_order": [{"state": "the surface before the step", "is": "a minimum", "lengths_Å": {"Ga6–C126": 1.96}, "stiff_vibrations_per_cm": [1432, 1441, 3028, 3108, 3136], "bonded_neighbours_Å": {"Ga6": "C126 1.96, N17 1.98, N20 2.00, N16 2.01", "C126": "H129 1.09, H128 1.09, H127 1.09, Ga6 1.96"}, "bader_charges_e": {"Ga6": 1.48, "C126": -0.44}, "gap_eV": {"r²SCAN+rVV10": 3.58, "HSE06-D3(BJ)": 4.48}, "band_edges_from_the_vacuum_eV": {"r²SCAN+rVV10": {"highest_filled": -7.53, "lowest_empty": -3.95}, "HSE06-D3(BJ)": {"highest_filled": -8.05, "lowest_empty": -3.57}}, "dipole_e_Å": 0.29}, {"state": "the arriving gas", "is": "a molecule of NH₃", "lengths_Å": {"N130–H131": 1.01}, "stiff_vibrations_per_cm": [1666, 1666, 3452, 3574, 3576], "bonded_neighbours_Å": {"N130": "H132 1.01, H133 1.01, H131 1.01", "H131": "N130 1.01"}, "bader_charges_e": {"N130": -1.25, "H131": 0.42}, "homo_lumo_gap_eV": {"r²SCAN+rVV10": 6.2, "HSE06-D3(BJ)": 6.75}}, {"state": "the path's start", "is": "a minimum", "energy_eV": -2.44, "lengths_Å": {"H131–C126": 2.43, "N130–H131": 1.02, "Ga6–C126": 1.97, "N130–Ga6": 3.67}, "bonded_neighbours_Å": {"Ga6": "C126 1.97, N17 1.98, N20 1.99, N16 1.99", "C126": "H128 1.09, H129 1.09, H127 1.09, Ga6 1.97", "N130": "H131 1.02, H133 1.02, H132 1.03, Al1 1.97", "H131": "N130 1.02"}, "bader_charges_e": {"Ga6": 1.49, "C126": -0.38, "N130": -1.47, "H131": 0.5, "sum over the atoms from the gas": 0.01}, "gap_eV": {"r²SCAN+rVV10": 3.76, "HSE06-D3(BJ)": 4.67}, "dipole_e_Å": 0.77, "other_bonds_since_the_reactants": "Al1–N130 formed"}, {"state": "saddle 1", "is": "a saddle", "energy_eV": -0.92, "lengths_Å": {"H131–C126": 1.25, "N130–H131": 1.59, "Ga6–C126": 2.23, "N130–Ga6": 3.29}, "angles_deg": {"N130–H131–C126": 160, "Ga6–C126–H131": 70}, "imaginary_wavenumber_per_cm": 695, "bonded_neighbours_Å": {"Ga6": "N16 1.92, N17 1.92, N20 1.95, C126 2.23", "C126": "H129 1.09, H128 1.09, H127 1.10, H131 1.25, Ga6 2.23", "N130": "H133 1.02, H132 1.02, Al1 1.85", "H131": "C126 1.25"}, "bader_charges_e": {"Ga6": 1.59, "C126": -0.43, "N130": -1.56, "H131": 0.31}, "gap_eV": {"r²SCAN+rVV10": 3.46, "HSE06-D3(BJ)": 4.4}, "dipole_e_Å": 0.67, "other_bonds_since_the_reactants": "Al1–N130 formed"}, {"state": "intermediate 1", "is": "a minimum", "energy_eV": -1.09, "lengths_Å": {"H131–C126": 1.12, "N130–H131": 2.22, "Ga6–C126": 2.5, "N130–Ga6": 3.59}, "other_bonds_since_the_reactants": "Al1–N130 formed"}, {"state": "saddle 2", "is": "a saddle", "energy_eV": -1.01, "lengths_Å": {"H131–C126": 1.1, "N130–H131": 2.78, "Ga6–C126": 3.19, "N130–Ga6": 3.09}, "angles_deg": {"N130–H131–C126": 143, "Ga6–C126–H131": 36}, "bonded_neighbours_Å": {"Ga6": "N16 1.88, N17 1.89, N20 1.92", "C126": "H129 1.09, H128 1.09, H127 1.09, H131 1.10", "N130": "H133 1.01, H132 1.01, Al1 1.81", "H131": "C126 1.10"}, "bader_charges_e": {"Ga6": 1.57, "C126": 0.03, "N130": -1.62, "H131": -0.06}, "gap_eV": {"r²SCAN+rVV10": 3.01, "HSE06-D3(BJ)": 3.97}, "dipole_e_Å": 0.54, "other_bonds_since_the_reactants": "Al1–N130 formed"}, {"state": "intermediate 2", "is": "a minimum", "energy_eV": -1.5, "lengths_Å": {"H131–C126": 1.1, "N130–H131": 4.37, "Ga6–C126": 4.08, "N130–Ga6": 2.1}, "other_bonds_since_the_reactants": "Al1–N130 formed"}, {"state": "the path's end", "is": "a minimum", "energy_eV": -1.5, "lengths_Å": {"H131–C126": 1.09, "N130–H131": 3.75, "Ga6–C126": 4.05, "N130–Ga6": 2.1}, "bonded_neighbours_Å": {"Ga6": "N16 1.93, N17 1.93, N20 1.99, N130 2.10", "C126": "H131 1.09, H128 1.09, H129 1.09, H127 1.10", "N130": "H133 1.02, H132 1.02, Al1 2.01, Ga6 2.10", "H131": "C126 1.09"}, "bader_charges_e": {"Ga6": 1.6, "C126": -0.11, "N130": -1.56, "H131": 0.02}, "gap_eV": {"r²SCAN+rVV10": 3.83, "HSE06-D3(BJ)": 4.73}, "dipole_e_Å": 0.79, "other_bonds_since_the_reactants": "Al1–N130 formed"}, {"state": "the surface after the step", "is": "a minimum", "lengths_Å": {"N130–Ga6": 2.09}, "stiff_vibrations_per_cm": [1541, 3371, 3494], "bonded_neighbours_Å": {"Ga6": "N16 1.93, N17 1.93, N20 1.99, N130 2.09", "N130": "H133 1.02, H132 1.02, Al1 2.00, Ga6 2.09"}, "bader_charges_e": {"Ga6": 1.61, "N130": -1.56}, "gap_eV": {"r²SCAN+rVV10": 3.63, "HSE06-D3(BJ)": 4.53}, "band_edges_from_the_vacuum_eV": {"r²SCAN+rVV10": {"highest_filled": -7.18, "lowest_empty": -3.55}, "HSE06-D3(BJ)": {"highest_filled": -7.69, "lowest_empty": -3.16}}, "dipole_e_Å": 0.56, "other_bonds_since_the_reactants": "Al1–N130 formed"}, {"state": "the leaving gas", "is": "a molecule of CH₄", "lengths_Å": {"H131–C126": 1.09}, "bonded_neighbours_Å": {"C126": "H131 1.09, H129 1.09, H127 1.09, H128 1.09", "H131": "C126 1.09"}, "bader_charges_e": {"C126": 0.19, "H131": -0.05}, "homo_lumo_gap_eV": {"r²SCAN+rVV10": 9.67, "HSE06-D3(BJ)": 10.15}}]}, "structures": {"about": "Positions in Å of the reacting groups and the atoms that hold them, with the vacuum along +z. The slab is periodic in its plane, so two bonded atoms may be printed a cell apart. The minima and saddles are r²SCAN+rVV10's.", "the path's start": "Al1 3.66 0.00 16.19; Ga6 3.60 3.14 16.41; N16 4.56 1.55 15.69; N17 1.79 3.18 15.60; N20 4.54 4.70 15.60; C126 3.63 3.27 18.38; H127 3.57 4.32 18.67; H128 2.76 2.78 18.83; H129 4.56 2.87 18.79; N130 3.74 -0.08 18.16; H131 3.76 0.85 18.59; H132 4.61 -0.56 18.43; H133 2.96 -0.59 18.57", "saddle 1": "Al1 3.64 0.01 16.29; Ga6 3.61 3.09 16.24; N16 4.58 1.54 15.65; N17 1.79 3.18 15.61; N20 4.53 4.69 15.63; C126 3.58 3.15 18.47; H127 3.49 4.18 18.10; H128 2.70 3.05 19.12; H129 4.51 3.12 19.03; N130 3.60 0.37 18.10; H131 3.55 1.96 18.06; H132 4.44 0.18 18.63; H133 2.81 0.03 18.64", "saddle 2": "Al1 3.63 0.05 16.33; Ga6 3.61 3.06 16.07; N16 4.61 1.53 15.61; N17 1.78 3.18 15.61; N20 4.54 4.69 15.64; C126 3.52 4.25 19.03; H127 3.36 5.21 18.53; H128 2.87 4.22 19.90; H129 4.57 4.14 19.30; N130 3.52 0.67 18.03; H131 3.21 3.41 18.39; H132 4.37 0.86 18.55; H133 2.81 0.36 18.69", "the path's end": "Al1 3.63 0.17 16.25; Ga6 3.59 2.95 16.24; N16 4.66 1.53 15.49; N17 1.78 3.16 15.60; N20 4.49 4.64 15.70; C126 3.66 6.14 18.73; H127 2.73 6.39 18.20; H128 3.56 6.63 19.70; H129 4.58 6.54 18.29; N130 3.50 1.49 17.74; H131 3.74 5.06 18.86; H132 4.39 1.55 18.24; H133 2.75 1.50 18.44"}, "run_times": ["relaxations with the learned potential PET-MAD and D3(BJ) (129 atoms): 66 s on 8 vCPUs (AMD EPYC).", "search for the step's paths with the learned potential PET-MAD and D3(BJ) (133 atoms): 3,975 s on 16 vCPUs (AMD EPYC).", "r²SCAN+rVV10 relaxation in VASP, with the learned potential PET-MAD choosing the steps, 3 runs (128 to 133 atoms): 726 to 928 s each on 32 vCPUs (AMD EPYC, Intel Xeon).", "r²SCAN+rVV10 single point in VASP, after a rough start in RPBE, 9 runs (128 to 133 atoms): 479 to 874 s each on 32 vCPUs (AMD EPYC, Intel Xeon).", "r²SCAN+rVV10 relaxation of a molecule in VASP, with the learned potential PET-MAD choosing the steps, 2 runs (4 to 5 atoms): 105 to 162 s each on 8 vCPUs (AMD EPYC).", "r²SCAN+rVV10 single point of a molecule in VASP, after a rough start in RPBE, 2 runs (4 to 5 atoms): 89 to 117 s each on 8 vCPUs (AMD EPYC).", "r²SCAN+rVV10 search for saddles and their ends in VASP, with the learned potential PET-MAD choosing the steps (133 atoms): 26,932 s on 32 vCPUs (Intel Xeon).", "rev-vdW-DF2 single point of a molecule in VASP, after a rough start in RPBE, 2 runs (4 to 5 atoms): 45 to 54 s each on 8 vCPUs (AMD EPYC, Intel Xeon).", "RPBE single point of a molecule in VASP, after a rough start in RPBE, 2 runs (4 to 5 atoms): 24 to 28 s each on 8 vCPUs (AMD EPYC, Intel Xeon).", "HSE06-D3(BJ) single point of a molecule in VASP, after a rough start in RPBE, 2 runs (4 to 5 atoms): 23 to 42 s each on 8 vCPUs (AMD EPYC, Intel Xeon).", "rev-vdW-DF2 single point in VASP, after a rough start in RPBE, 6 runs (128 to 133 atoms): 345 to 549 s each on 32 vCPUs (AMD EPYC, Intel Xeon).", "RPBE single point in VASP, after a rough start in RPBE, 6 runs (128 to 133 atoms): 256 to 384 s each on 32 vCPUs (AMD EPYC, Intel Xeon).", "HSE06-D3(BJ) single point in VASP, after a rough start in RPBE, 6 runs (128 to 133 atoms): 4,278 to 21,657 s each on 32 vCPUs (AMD EPYC).", "r²SCAN+rVV10 force constants by finite differences in VASP, 6 runs (128 to 133 atoms): 10,781 to 19,663 s each on 32 vCPUs (AMD EPYC, Intel Xeon).", "r²SCAN+rVV10 force constants by finite differences in VASP, 2 runs (4 to 5 atoms): 715 to 1,110 s each on 8 vCPUs (AMD EPYC, Intel Xeon)."]}